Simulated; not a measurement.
{"formula": "Li4I2BrCl", "space_group": "Pmn2_1", "property": "spin–orbit splittings at the band edges", "method": {"name": "r²SCAN with spin–orbit coupling", "program": "dft", "known_error": "In our tests on 11 semiconductors with no atom heavier than tellurium, r²SCAN's split-off energies were typically 5% under the measured ones (in Carrier and Wei, arXiv:cond-mat/0403409), while its gaps are usually too narrow, and its spin splittings have had only one test against measurement (Sakano et al., arXiv:1205.3005)."}, "notes": ["The bands, and so the gap, were made self-consistent with spin–orbit coupling, with no atom moved.", "The remaining notes are on the crystal's structure and ground state.", "The gap of a halide in r²SCAN+rVV10 is typically 25 to 35% too narrow, by our tests.", "With spin–orbit coupling a gap in r²SCAN+rVV10 is usually too narrow, so it needn't be nearer the real one than the gap without."], "values": {"r²SCAN_gap_without_the_coupling_eV": 5.03, "r²SCAN_gap_with_the_coupling_eV": 4.87, "valence_top_at": "Γ", "conduction_bottom_at": "Γ", "valence_spin_splitting_meV": 0, "valence_spin_splitting_coefficient_α_eV_Å": "under 0.05", "conduction_spin_splitting_meV": 0, "conduction_spin_splitting_coefficient_α_eV_Å": "under 0.05"}, "structure": {"cell": {"a": 8.596, "b": 7.311, "c": 6.831}, "sites": [["Li", "2a", 0, 0.1275, 0], ["Li", "2a", 0, 0.8557, 0.4792], ["Li", "4b", 0.2396, 0.6869, 0.044], ["I", "4b", 0.2498, 0.3194, 0.1379], ["Br", "2a", 0, 0.1667, 0.6344], ["Cl", "2a", 0, 0.8305, 0.1352]], "relaxed_in": "r²SCAN+rVV10", "starting_structure": "a calculated one from the Alexandria database"}, "ground_state": {"method": "r²SCAN+rVV10", "program": "dft", "energy_above_hull_meV_per_atom": 19, "magnetic_order": "none"}, "notes_on_the_results": {"notes": ["Without the coupling, neither edge is a threefold level that lies clear of the other bands, so no split-off energy is given.", "Spins at the valence edge: the band's two branches lie within 1 meV of each other. Near Γ they have no splitting that is linear in k, or one with a coefficient under 0.05 eV Å. The fit gives about 0.016, which is too small to be resolved here.", "Spins at the conduction edge: the band's two branches lie within 1 meV of each other. Near Γ they have no splitting that is linear in k, or one with a coefficient under 0.05 eV Å. The fit gives about 0.008, which is too small to be resolved here."]}, "run_times": {"this_property": ["r²SCAN single point, 2 runs (16 atoms): 11 s (24 k-points) and 22 s (96 k-points) on 4 vCPUs (Intel Xeon).", "r²SCAN single point with band energies (16 atoms, 24 k-points, bands at 54 k-points): 26 s on 16 vCPUs (Intel Xeon).", "r²SCAN single point with band energies (16 atoms, 24 k-points, bands at 15 k-points): 16 s on 4 vCPUs (Intel Xeon).", "r²SCAN+SOC single point with band energies (16 atoms, 24 k-points, with a search for the band edges over many further k-points): 1.9 min on 16 vCPUs (Intel Xeon).", "Together these used 41 vCPU-minutes."]}}